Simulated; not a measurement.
{"material": "amorphous B₀.₈Nb₀.₂O₁.₇ on Si", "family": "amorphous insulators on silicon, germanium and other cubic channels", "design": {"channel": "Si", "host": "B", "guest": "Nb", "share": 0.2, "nitrogen": 0}, "what": "one cell of amorphous B₀.₈Nb₀.₂O₁.₇", "formula": "Nb9B35O75", "method": "Quenched from the melt with the learned potential PET-MAD, which also gave the vibrations, and relaxed with its cell in r²SCAN (our DFT code). The gap with vibrations is from one snapshot, so its difference from the gap at rest is noisy. A gap is at Γ. It passes over one filled level for every 20 anions, and up to as many empty ones that are spread over fewer than ten atoms. The optical permittivity is from r²SCAN in VASP.", "check_against_measurements": {"summary": "This method failed its check, against internal photoemission from one group on 12 channels and photoemission from seven groups on silicon. Between channels, a change in the insulator's conduction edge over the channel's valence edge was 0.68 eV off (root mean square), where 0.5 was allowed and predicting no change gives 0.70. A change of insulator was 0.69 eV off for electrons, against 0.64, and 0.87 for holes, against 0.92. Without silica, both were about twice as far off as predicting no change. Against internal photoemission, the conduction edges of insulators other than silica lay 0.5 eV too low on silicon, on average, and 0.5 eV too high on germanium. Barriers for holes were 0.7 eV too high on average, and Al₂O₃'s and HfO₂'s on silicon 0.9 to 2.3 eV too high. Nine of the alloy channels weren't compared, SiGe among them. The channel's gap, which the barrier for electrons subtracts, is unchecked, as are the density, the permittivity and the bonds.", "properties": {}}, "caveats": ["By our own rule, a cell is partly crystallised if its cations' strongest Bragg peak is over half a perfect crystal's. Glassy ones have 0.15 to 0.4 of it, and some lie between.", "The hybrid's gaps of these glasses can miss those of real films by about 2 eV either way. Silica's is 9.9 eV against a measured 8.9 (Afanas'ev and Stesmans, 2000)."], "quench_ps": 15.0, "partly_crystallised": false, "density_g_cm3": 2.257, "optical_permittivity_zz": 2.5, "gap_ev": {"r2scan": 4.242, "hse06": 5.408, "dielectric_dependent_pbe0": 7.679, "dielectric_dependent_pbe0_with_vibrations": 7.356}, "cations": {"B": {"anions_around": 3.057, "median_bond_angstrom": 1.366}, "Nb": {"anions_around": 5.222, "median_bond_angstrom": 1.935}}, "largest_force_left_ev_angstrom": 0.16, "structure_from_learned_potential": {"lattice_angstrom": [[12.037, 0.0, 0.0], [0.0, 12.037, 0.0], [0.0, 0.0, 12.037]], "sites_fractional": [["O", 0.1049, 0.1514, 0.0414], ["O", 0.95, 0.6789, 0.1665], ["O", 0.1815, 0.9104, 0.4783], ["O", 0.7034, 0.7145, 0.1083], ["B", 0.6886, 0.1682, 0.5853], ["O", 0.8032, 0.2035, 0.8134], ["B", 0.687, 0.6176, 0.617], ["O", 0.0363, 0.3389, 0.0437], ["B", 0.3868, 0.2538, 0.7555], ["O", 0.0977, 0.9746, 0.7449], ["O", 0.6472, 0.2198, 0.4942], ["O", 0.9606, 0.1996, 0.9241], ["B", 0.5291, 0.5249, 0.9446], ["O", 0.7046, 0.8791, 0.4136], ["B", 0.119, 0.3761, 0.1213], ["O", 0.6626, 0.9022, 0.1763], ["B", 0.2849, 0.9483, 0.496], ["B", 0.7489, 0.5966, 0.4253], ["B", 0.0485, 0.9171, 0.0343], ["B", 0.4888, 0.6439, 0.3201], ["Nb", 0.7326, 0.9292, 0.5628], ["O", 0.8515, 0.3648, 0.9193], ["Nb", 0.4512, 0.0026, 0.6812], ["B", 0.2263, 0.2394, 0.2401], ["O", 0.1418, 0.3183, 0.2136], ["B", 0.1429, 0.9635, 0.8478], ["Nb", 0.0233, 0.9149, 0.4819], ["O", 0.5658, 0.727, 0.3035], ["B", 0.9819, 0.5892, 0.2279], ["O", 0.7493, 0.5239, 0.0748], ["O", 0.5525, 0.0993, 0.0552], ["B", 0.0977, 0.061, 0.672], ["O", 0.8771, 0.848, 0.2464], ["O", 0.1525, 0.1563, 0.7046], ["O", 0.6207, 0.2498, 0.8708], ["O", 0.5875, 0.5691, 0.5893], ["B", 0.0324, 0.2304, 0.0037], ["B", 0.541, 0.3292, 0.8778], ["O", 0.5029, 0.3164, 0.1494], ["O", 0.3821, 0.6744, 0.3352], ["O", 0.5688, 0.4201, 0.9402], ["O", 0.0295, 0.5984, 0.3312], ["B", 0.9743, 0.7911, 0.1755], ["B", 0.1551, 0.8923, 0.2091], ["O", 0.8482, 0.0424, 0.2125], ["O", 0.3255, 0.9511, 0.6027], ["O", 0.653, 0.1987, 0.6876], ["O", 0.4708, 0.9203, 0.8014], ["O", 0.0446, 0.0456, 0.5744], ["O", 0.5027, 0.8592, 0.008], ["O", 0.706, 0.6509, 0.7243], ["B", 0.5987, 0.4653, 0.3689], ["Nb", 0.6548, 0.8467, 0.0137], ["O", 0.8828, 0.8912, 0.5583], ["O", 0.0278, 0.759, 0.4495], ["O", 0.2484, 0.9089, 0.2653], ["O", 0.6236, 0.1356, 0.2497], ["O", 0.5718, 0.9815, 0.5892], ["O", 0.2129, 0.2259, 0.5327], ["O", 0.4051, 0.5024, 0.6086], ["Nb", 0.49, 0.1557, 0.1773], ["B", 0.694, 0.2173, 0.7918], ["O", 0.3617, 0.4536, 0.1633], ["O", 0.3508, 0.9876, 0.4123], ["Nb", 0.706, 0.7926, 0.2811], ["O", 0.4966, 0.3317, 0.5632], ["B", 0.8676, 0.2585, 0.8901], ["O", 0.44, 0.5558, 0.882], ["O", 0.1987, 0.6795, 0.3951], ["O", 0.7098, 0.8443, 0.6934], ["O", 0.7633, 0.0825, 0.5702], ["O", 0.3966, 0.0367, 0.2298], ["O", 0.3219, 0.3833, 0.482], ["O", 0.3272, 0.2517, 0.1623], ["O", 0.6949, 0.7756, 0.877], ["O", 0.2932, 0.2918, 0.7034], ["B", 0.3948, 0.3464, 0.1573], ["B", 0.6792, 0.6086, 0.065], ["B", 0.5711, 0.3026, 0.4817], ["B", 0.2678, 0.2868, 0.4524], ["O", 0.4614, 0.6561, 0.7143], ["O", 0.2381, 0.5943, 0.2224], ["B", 0.2599, 0.5043, 0.1593], ["B", 0.2735, 0.6455, 0.3178], ["O", 0.5781, 0.604, 0.0113], ["B", 0.4074, 0.4046, 0.5509], ["O", 0.4385, 0.3228, 0.8287], ["B", 0.1372, 0.0924, 0.1305], ["O", 0.0815, 0.8122, 0.2308], ["O", 0.7738, 0.2062, 0.0711], ["O", 0.3429, 0.7237, 0.8536], ["B", 0.2186, 0.2261, 0.6452], ["Nb", 0.8961, 0.4741, 0.0305], ["O", 0.2554, 0.9625, 0.8637], ["B", 0.4859, 0.5736, 0.6401], ["O", 0.2702, 0.2501, 0.3489], ["O", 0.9723, 0.9844, 0.352], ["Nb", 0.7195, 0.0854, 0.1219], ["O", 0.5208, 0.5358, 0.3263], ["O", 0.9718, 0.8473, 0.069], ["O", 0.186, 0.1252, 0.2224], ["O", 0.7298, 0.9785, 0.9926], ["B", 0.7055, 0.7565, 0.7657], ["O", 0.9501, 0.5746, 0.9481], ["O", 0.7805, 0.6636, 0.3407], ["O", 0.2731, 0.8305, 0.0503], ["B", 0.0841, 0.6803, 0.3875], ["O", 0.067, 0.9438, 0.9293], ["B", 0.4139, 0.6439, 0.8167], ["B", 0.3291, 0.9812, 0.3002], ["O", 0.5675, 0.357, 0.3821], ["O", 0.7628, 0.633, 0.5341], ["O", 0.4235, 0.1486, 0.7316], ["Nb", 0.3548, 0.8562, 0.9354], ["O", 0.117, 0.9729, 0.1229], ["O", 0.1793, 0.4656, 0.0878], ["O", 0.963, 0.4871, 0.1813], ["O", 0.7017, 0.4955, 0.4051], ["B", 0.8965, 0.9605, 0.269]]}, "structure_after_r2scan": {"lattice_angstrom": [[11.953, -0.359, -0.016], [-0.359, 11.851, -0.413], [-0.016, -0.413, 12.566]], "sites_fractional": [["O", 0.0913, 0.1371, 0.0418], ["O", 0.9362, 0.6837, 0.1923], ["O", 0.1729, 0.9441, 0.4456], ["O", 0.7019, 0.7305, 0.0908], ["B", 0.6978, 0.1786, 0.5816], ["O", 0.8267, 0.2006, 0.7959], ["B", 0.6126, 0.6707, 0.6116], ["O", 0.0446, 0.334, 0.048], ["B", 0.4171, 0.2098, 0.7438], ["O", 0.0835, 0.9571, 0.7655], ["O", 0.6718, 0.2276, 0.4908], ["O", 0.9729, 0.1949, 0.9163], ["B", 0.5462, 0.5132, 0.9182], ["O", 0.6816, 0.9013, 0.3982], ["B", 0.1275, 0.3774, 0.1231], ["O", 0.6547, 0.9193, 0.1755], ["B", 0.2811, 0.9477, 0.4764], ["B", 0.7189, 0.6502, 0.4421], ["B", 0.0471, 0.8988, 0.0403], ["B", 0.4939, 0.6388, 0.3187], ["Nb", 0.722, 0.9154, 0.5572], ["O", 0.8678, 0.3602, 0.9168], ["Nb", 0.4369, 0.95, 0.6689], ["B", 0.2202, 0.2469, 0.2543], ["O", 0.1502, 0.3247, 0.2098], ["B", 0.1348, 0.9319, 0.8569], ["Nb", 0.0176, 0.9214, 0.4708], ["O", 0.5553, 0.724, 0.2736], ["B", 0.9762, 0.5922, 0.236], ["O", 0.757, 0.5407, 0.0529], ["O", 0.5636, 0.1273, 0.0764], ["B", 0.1028, 0.0305, 0.6891], ["O", 0.8696, 0.865, 0.249], ["O", 0.1823, 0.118, 0.7075], ["O", 0.6473, 0.2383, 0.862], ["O", 0.5256, 0.6001, 0.5753], ["B", 0.0351, 0.2239, 0.0044], ["B", 0.5611, 0.3086, 0.8704], ["O", 0.5082, 0.3423, 0.1669], ["O", 0.3894, 0.6578, 0.3556], ["O", 0.5811, 0.4081, 0.9307], ["O", 0.0391, 0.6014, 0.3283], ["B", 0.9649, 0.7987, 0.1899], ["B", 0.1574, 0.9024, 0.2096], ["O", 0.8566, 0.0601, 0.2159], ["O", 0.3067, 0.9279, 0.5802], ["O", 0.6796, 0.2316, 0.6778], ["O", 0.4412, 0.8628, 0.7776], ["O", 0.0405, 0.0145, 0.5977], ["O", 0.5004, 0.8784, 0.9959], ["O", 0.6303, 0.6973, 0.717], ["B", 0.6123, 0.4809, 0.3864], ["Nb", 0.6524, 0.8639, 0.0148], ["O", 0.8656, 0.8829, 0.5271], ["O", 0.0304, 0.7633, 0.4508], ["O", 0.2604, 0.9196, 0.2495], ["O", 0.6448, 0.1677, 0.2609], ["O", 0.5515, 0.9119, 0.5811], ["O", 0.1971, 0.2091, 0.5445], ["O", 0.3759, 0.462, 0.5832], ["Nb", 0.5074, 0.1829, 0.1998], ["B", 0.7184, 0.2219, 0.7791], ["O", 0.3636, 0.4725, 0.1814], ["O", 0.3629, 0.9806, 0.407], ["Nb", 0.6932, 0.8136, 0.2741], ["O", 0.5265, 0.341, 0.5586], ["B", 0.8877, 0.255, 0.879], ["O", 0.4755, 0.5291, 0.836], ["O", 0.2062, 0.701, 0.396], ["O", 0.727, 0.8759, 0.7038], ["O", 0.7383, 0.0727, 0.5729], ["O", 0.4163, 0.0558, 0.2461], ["O", 0.3581, 0.2988, 0.4649], ["O", 0.343, 0.2755, 0.2305], ["O", 0.6882, 0.8051, 0.8742], ["O", 0.334, 0.2457, 0.6815], ["B", 0.4018, 0.3686, 0.1925], ["B", 0.6842, 0.6206, 0.043], ["B", 0.601, 0.3115, 0.4809], ["B", 0.2504, 0.2522, 0.4567], ["O", 0.382, 0.6207, 0.7057], ["O", 0.2445, 0.6205, 0.2238], ["B", 0.2648, 0.522, 0.168], ["B", 0.2812, 0.6593, 0.3238], ["O", 0.5864, 0.6044, 0.9833], ["B", 0.4184, 0.3667, 0.5375], ["O", 0.4592, 0.2847, 0.8225], ["B", 0.1407, 0.0904, 0.1224], ["O", 0.074, 0.8342, 0.2446], ["O", 0.7977, 0.2342, 0.0904], ["O", 0.3553, 0.6755, 0.8872], ["B", 0.2366, 0.1912, 0.6423], ["Nb", 0.8996, 0.473, 0.035], ["O", 0.2475, 0.9219, 0.8629], ["B", 0.4291, 0.5595, 0.6236], ["O", 0.1965, 0.2384, 0.3644], ["O", 0.96, 0.009, 0.3644], ["Nb", 0.7331, 0.1127, 0.1337], ["O", 0.5369, 0.5368, 0.3326], ["O", 0.9671, 0.8347, 0.082], ["O", 0.2006, 0.1313, 0.2041], ["O", 0.7352, 0.9995, 0.0077], ["B", 0.684, 0.7945, 0.7657], ["O", 0.9778, 0.5709, 0.9714], ["O", 0.7618, 0.6977, 0.3575], ["O", 0.2719, 0.8138, 0.047], ["B", 0.0909, 0.6896, 0.3873], ["O", 0.0619, 0.9089, 0.9371], ["B", 0.4056, 0.6102, 0.8104], ["B", 0.3448, 0.988, 0.2988], ["O", 0.5996, 0.3659, 0.3881], ["O", 0.6853, 0.7167, 0.5345], ["O", 0.4544, 0.1033, 0.7238], ["Nb", 0.3515, 0.8294, 0.9349], ["O", 0.1234, 0.9666, 0.1177], ["O", 0.1846, 0.4747, 0.0975], ["O", 0.953, 0.488, 0.1843], ["O", 0.6983, 0.5356, 0.4446], ["B", 0.8945, 0.9817, 0.2758]]}, "run_times": ["r²SCAN and HSE06 on the channel's crystal in our DFT code (8 atoms): 26 s on 16 vCPUs (Intel Xeon).", "melt, quench and vibrations of the glass with PET-MAD, 6 runs (119 atoms): 2,079 to 3,097 s each on 4 vCPUs (AMD EPYC, Intel Xeon).", "r²SCAN relaxation of the glass in our DFT code, 6 runs (119 atoms): 499 to 1,182 s each on 16 vCPUs (AMD EPYC, Intel Xeon).", "levels of the glass in our DFT code, once with HSE06 and twice with dielectric-dependent PBE0, 6 runs (119 atoms): 272 to 757 s each on 16 vCPUs (AMD EPYC, Intel Xeon).", "melt and quench of the insulator on the channel with PET-MAD, 10 runs (239 atoms): 668 to 5,794 s each on 16 vCPUs (AMD EPYC, Intel Xeon).", "r²SCAN relaxation of the stack in our DFT code, 10 runs (239 atoms): 198 to 500 s each on 16 vCPUs (AMD EPYC, Intel Xeon)."]}